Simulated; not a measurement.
{"step": "cyclo[CCHCHCHCH]* → CHCHCHCHC*", "face": "IrAl(110)", "about": "Part of a network of reactions for the thermal atomic layer deposition of IrAl on itself. The slab was cut from the crystal at rev-vdW-DF2's lattice (a = 3.006 Å), and is 6.5 Å thick, with its lowest 50% of atoms held and Al and Ir outermost. In rev-vdW-DF2 it had the lowest surface energy, by only 1 to 3%, of 8 endings of 5 low-index faces that aren't polar, each in its smallest cell, at chemical potentials midway between those of the film's equilibria with its two neighbouring solids. In rev-vdW-DF2's tests of this slab with Cl, CO and an adatom, a finer k-mesh than the energies' moved an energy of adsorption by up to 0.04 eV (2.2%), a wider cell (where the site was the same) by 0.02 eV (1.0%), and more held layers by 0.08 eV (4.1%), where the percentages are of those energies' mean size.", "method": "Plane-wave PAW DFT in our DFT code. rev-vdW-DF2 made the structures and vibrations, from starts that learned potentials proposed, and r²SCAN+rVV10, optB88-vdW and RPBE are single points on those structures. optB88-vdW is close kin to rev-vdW-DF2, so their agreement shows little, and RPBE has no dispersion, so it binds large fragments too weakly. A star marks what is adsorbed. Each fragment is alone in its cell on a clean face, where a film that grows is crowded and rough. Energies are electronic, with no zero-point energy unless they say so. The slab is Al32Ir32, with its lowest 32 atoms held, in a cell of 1.02 nm² by 25 Å, with a dipole correction. Its k-mesh is 2×2 shifted for structures and 3×3 for energies, which are extrapolated from a Gaussian smearing of 0.2 eV. Each energy had a search for lower electronic states. rev-vdW-DF2's also tested for a magnet, and the other methods have spin only where it found one. Wavenumbers are with the slab held still, so by the reduced mass the stretch of a bond to one of its atoms is too low, by up to about half where that atom is much the lighter. Reactants and products are each at their lowest found, and apart, from runs that aren't among those timed here. Atoms count as bonded within 1.22 times the sum of their covalent radii plus 0.1 Å, and hollows of different stacking aren't told apart.", "search": "The learned potential PET-MAD began 18 scans and 40 guesses with the bonds half made, and refined the lowest, which it also tried at 24 other places. Another learned potential climbed from 32 copies of the lowest tops. DFT tried 2 of the lowest paths, and a lower one may exist. Moves between sites and conformers are taken to be faster than the step. One calculator jumped between all these structures, which is the likely cause of any warning on its trajectory's energy.", "known_errors": ["Against 15 barriers of small molecules on Ru, Rh, Ir and NiAl, derived from measurements (three are those of functionals that match molecular beams, one of them RPBE), the mean absolute error was 0.41 eV (46% of the mean size) in rev-vdW-DF2, 0.50 (55%) in r²SCAN+rVV10, 0.35 (39%) in optB88-vdW and 0.16 (18%) in RPBE. On average rev-vdW-DF2 put the 7 from the gas 0.56 eV (77%) too low, the 5 splittings on the surface 0.29 eV (31%) too low and the 3 recombinations 0.28 eV (22%) too high. In rev-vdW-DF2, 29 differences between them of over 0.2 eV (0.87 on average) were 58% off, and 86% had the right sign. So rev-vdW-DF2 missed our pass mark (0.2 eV and 25%, with differences under 50% off and 85% right in sign). RPBE met it. Trends between faces are barely tested. No measured case had a halogen, a precursor or a large ligand, or was on Mo or a silicide.", "A random 162 steps were searched again on PET-MAD alone, about three times as hard and from another seed. In rev-vdW-DF2 its top was over 0.1 eV lower (about 14% of a typical barrier) in 24, and that much higher in 11. Only 10 of the lower ones were converged saddles that lead to the products, and those were at most 0.5 eV lower.", "As a test of the program alone, VASP made r²SCAN+rVV10 single points on the same structures for 1099 steps of smaller fragments without spin. Its barriers differed from our DFT code's by a mean 0.004 eV (0.6% of their mean size), and by at most 0.03."], "outcome": "The top is a saddle that was converged on DFT's forces, with a negative curvature along its mode. DFT relaxations from its two sides gave the structures before and after it. Those could stop at 0.05 eV/Å, so either may be a shelf and no true minimum.", "top_above_the_reactants_eV": {"rev-vdW-DF2": 0.84, "r²SCAN+rVV10": 0.77, "optB88-vdW": 0.88, "RPBE": 1.01, "range": "0.24 eV, 27% of their mean size (0.11 eV without RPBE)"}, "reaction_energy_eV": {"rev-vdW-DF2": 0.24, "r²SCAN+rVV10": 0.13, "optB88-vdW": 0.3, "RPBE": 0.46, "range": "0.33 eV, 117% of their mean size (0.17 eV without RPBE)", "signs": "agree"}, "rates": {"about": "By transition-state theory, at kT/h over the highest in free energy of the top and the two sides, with no tunnelling, diffusion or count of equivalent paths. Where two fragments meet, a constant is per site, and is to be multiplied by both coverages. The adsorbate's atoms vibrate harmonically on a rigid slab, with imaginary modes and those under 50 cm⁻¹ raised to that, which understates the entropy of what is loosely bound.", "°C": [200, 300, 400], "forward": {"rev-vdW-DF2_zero_point_change_to_the_top_eV": -0.06, "rev-vdW-DF2_prefactor_over_the_top_at_300_°C_per_s": "3.9e+12", "log10_rate_constant_per_s": {"rev-vdW-DF2": [4.3, 5.8, 6.8], "r²SCAN+rVV10": [5.0, 6.4, 7.3], "optB88-vdW": [3.8, 5.4, 6.5], "RPBE": [2.5, 4.3, 5.6], "range": [2.5, 2.1, 1.7], "range_without_RPBE": [1.2, 1.0, 0.8]}}, "backward": {"rev-vdW-DF2_zero_point_change_to_the_top_eV": -0.04, "rev-vdW-DF2_prefactor_over_the_top_at_300_°C_per_s": "1.3e+13", "log10_rate_constant_per_s": {"rev-vdW-DF2": [7.0, 8.1, 8.9], "r²SCAN+rVV10": [6.6, 7.8, 8.6], "optB88-vdW": [7.2, 8.3, 9.1], "RPBE": [7.6, 8.7, 9.4], "range": [1.0, 0.9, 0.8], "range_without_RPBE": [0.6, 0.5, 0.5]}}}, "in_rev-vdW-DF2": {"apart": {"cyclo[CCHCHCHCH]*": "C to 1 Al and 1 Ir; C to 1 Al; C to 1 Ir", "CHCHCHCHC*": "C to 1 Al and 2 Ir; C to 1 Ir (×2); C to 1 Al; C to 1 Al and 1 Ir"}, "along_the_path": {"before": {"eV_against_the_top_on_the_structures_mesh": -0.95, "parting_C1–C2_Å": 1.42, "bonded": "C to 1 Al and 1 Ir; C to 1 Al; C to 1 Ir"}, "top": {"eV_against_the_top_on_the_structures_mesh": 0.0, "parting_C1–C2_Å": 2.18, "bonded": "C to 1 Al and 2 Ir; C to 1 Al and 1 Ir; C to 1 Ir"}, "after": {"eV_against_the_top_on_the_structures_mesh": -0.16, "parting_C1–C2_Å": 2.86, "bonded": "C to 1 Al and 2 Ir; C to 1 Al and 1 Ir; C to 1 Ir"}}, "at_the_top": {"bonds_to_the_slab_Å": {"C1–Al(s)": [1.99], "C1–Ir(s)": [2.17, 2.18], "C2–Al(s)": [2.14], "C2–Ir(s)": [2.2], "C8–Ir(s)": [2.25]}, "own_bonds_Å": {"C2–H3": 1.1, "C2–C4": 1.47, "C4–H5": 1.09, "C4–C6": 1.36, "C6–H7": 1.09, "C1–C8": 1.42, "C6–C8": 1.46, "C8–H9": 1.09}, "bader_charge_e": -1.08, "bader_charges_e": {"C1": -0.7, "C2": -0.43, "H3": 0.07, "C4": -0.11, "H5": 0.06, "C6": -0.03, "H7": 0.05, "C8": -0.05, "H9": 0.05}, "work_function_eV": {"clean": 5.22, "with_it": 4.57}, "d_band_centre_of_the_bonded_atoms_when_clean_eV": -1.69, "largest_move_of_a_slab_atom_Å": 0.3, "wavenumbers_cm-1": "178i 119 160 212 306 356 406 493 560 593 711 776 806 833 900 991 1022 1089 1122 1167 1335 1344 1526 2962 3055 3069 3097", "structure_Å": "C1 0.00 0.00 1.19; C2 -2.07 0.58 1.55; H3 -1.89 1.51 2.12; C4 -2.35 -0.60 2.37; H5 -3.36 -0.74 2.76; C6 -1.34 -1.48 2.61; H7 -1.48 -2.39 3.20; C8 -0.05 -1.16 2.01; H9 0.85 -1.53 2.50; Al(s) -0.97 0.98 -0.25; Ir(s) 1.62 0.67 -0.10; Ir(s) 0.03 -1.70 -0.18; Ir(s) -3.46 0.86 -0.14"}}, "run_times": ["a search for a fragment's poses with the learned potential PET-MAD (73 atoms): 668 s on 16 vCPUs (Intel Xeon).", "a search for a step's saddles with the learned potential PET-MAD (73 atoms): 316 s on 16 vCPUs (Intel Xeon).", "rev-vdW-DF2 search for a saddle and its ends in our DFT code, with the learned potential PET-MAD choosing the steps (73 atoms): 762 s on 16 vCPUs (AMD EPYC).", "rev-vdW-DF2 relaxation of a slab in our DFT code (64 atoms): 18 s on 16 vCPUs (AMD EPYC).", "rev-vdW-DF2 single point on a slab in our DFT code, with a search for lower electronic states, 3 runs (64 to 73 atoms): 13 to 160 s each on 16 vCPUs (AMD EPYC).", "r²SCAN+rVV10 single point on a slab in our DFT code, with a search for lower electronic states, 2 runs (64 to 73 atoms): 79 to 201 s each on 16 vCPUs (AMD EPYC, Intel Xeon).", "optB88-vdW single point on a slab in our DFT code, with a search for lower electronic states, 2 runs (64 to 73 atoms): 30 to 85 s each on 16 vCPUs (AMD EPYC, Intel Xeon).", "RPBE single point on a slab in our DFT code, with a search for lower electronic states, 2 runs (64 to 73 atoms): 19 to 79 s each on 16 vCPUs (AMD EPYC, Intel Xeon).", "searches for saddles and their ends with a learned potential, and not DFT (73 atoms): 6 s on one shared H100.", "rev-vdW-DF2 force constants of an adsorbate by finite differences in our DFT code, 2 runs (73 atoms): 347 to 803 s each on 16 vCPUs (AMD EPYC, Intel Xeon)."]}